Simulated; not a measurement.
{"series": "Zr(CH3O)* → Zr* + CH3O*, on the clean faces of conductors", "what_changes": "the face", "about": "These values are gathered from the members' own records, and the series may have further members that aren't given here. A pair of members is compared in the methods that have both. The methods disagree on it if two put it in opposite orders, each by more than any stated margin, and it's otherwise too close to tell if one is within that margin. Signs are counted likewise. A percentage is null where the mean size is within the margin. Agreement between methods doesn't show that they're right.", "quantities": [{"quantity": "the reaction's energy, in eV", "methods_and_checks": ["Plane-wave PAW DFT. rev-vdW-DF2 made the structures and vibrations, from starts that learned potentials proposed, and r²SCAN+rVV10, optB88-vdW and RPBE are single points on those structures. optB88-vdW is close kin to rev-vdW-DF2, so their agreement shows little, and RPBE has no dispersion, so it binds large fragments too weakly. A star marks what is adsorbed. Each fragment is alone in its cell on a clean face, where a film that grows is crowded and rough. Energies are electronic, with no zero-point energy unless they say so. Against 9 binding energies of H, O and small molecules on Ru, Rh and Ir, derived from measurements, the mean absolute error was 0.33 eV (29% of the mean size) in rev-vdW-DF2, 0.49 (43%) in r²SCAN+rVV10, 0.33 (29%) in optB88-vdW and 0.29 (25%) in RPBE. In rev-vdW-DF2, all of them were too strong. RPBE's error is mostly that of NH₃ and two alkanes, which it binds too weakly or not at all. In rev-vdW-DF2, 7 differences between them of over 0.2 eV (0.61 on average) were 25% off, and 100% had the right sign. So rev-vdW-DF2 missed our pass mark (0.2 eV and 25%, with differences under 50% off and 85% right in sign). Trends between faces are barely tested. No measured case had a halogen, a precursor or a large ligand, or was on Mo or a compound. In all 26 whole reactions that were checked against tabulated enthalpies (of metal halides, carbonyls and RuO₄), all four methods put the way from the gaseous precursor to the film too far uphill, by a mean 1.6 to 1.9 eV a molecule (47% to 57% of the mean size). Their spread doesn't show this error, and how it's shared among the steps is unknown."], "members": [{"member": "D0₂₃-ZrAl₃(110)", "rev-vdW-DF2": 0.47, "r²SCAN+rVV10": 0.41, "optB88-vdW": 0.46, "RPBE": 0.72}, {"member": "ZrSi₂(021)", "rev-vdW-DF2": 0.43, "r²SCAN+rVV10": 0.39, "optB88-vdW": 0.46, "RPBE": 0.79}], "agreement": {"margin": 0.05, "all methods but RPBE": {"on_each_member's_sign": {"agree": 2, "disagree": 0}, "on_each_pair's_order": {"agree": 0, "disagree": 0, "too_close_to_tell": 1}}, "all methods": {"on_each_member's_sign": {"agree": 2, "disagree": 0}, "on_each_pair's_order": {"agree": 0, "disagree": 0, "too_close_to_tell": 1}}, "r²SCAN+rVV10 against rev-vdW-DF2": {"on_each_member's_sign": {"agree": 2, "disagree": 0}, "on_each_pair's_order": {"agree": 0, "disagree": 0, "too_close_to_tell": 1}, "mean_difference": -0.05, "mean_absolute_difference_as_percent_of_the_mean_size": 11.1, "mean_absolute_difference_in_changes_between_members_as_percent_of_their_mean_size": null}, "optB88-vdW against rev-vdW-DF2": {"on_each_member's_sign": {"agree": 2, "disagree": 0}, "on_each_pair's_order": {"agree": 0, "disagree": 0, "too_close_to_tell": 1}, "mean_difference": 0.01, "mean_absolute_difference_as_percent_of_the_mean_size": 4.4, "mean_absolute_difference_in_changes_between_members_as_percent_of_their_mean_size": null}, "RPBE against rev-vdW-DF2": {"on_each_member's_sign": {"agree": 2, "disagree": 0}, "on_each_pair's_order": {"agree": 0, "disagree": 0, "too_close_to_tell": 1}, "mean_difference": 0.305, "mean_absolute_difference_as_percent_of_the_mean_size": 67.8, "mean_absolute_difference_in_changes_between_members_as_percent_of_their_mean_size": null}}}, {"quantity": "the barrier, as the rise from the reactants to the highest of them, the top and the products, in eV", "methods_and_checks": ["Plane-wave PAW DFT. rev-vdW-DF2 made the structures and vibrations, from starts that learned potentials proposed, and r²SCAN+rVV10, optB88-vdW and RPBE are single points on those structures. optB88-vdW is close kin to rev-vdW-DF2, so their agreement shows little, and RPBE has no dispersion, so it binds large fragments too weakly. A star marks what is adsorbed. Each fragment is alone in its cell on a clean face, where a film that grows is crowded and rough. Energies are electronic, with no zero-point energy unless they say so. Against 15 barriers of small molecules on Ru, Rh, Ir and NiAl, derived from measurements (three are those of functionals that match molecular beams, one of them RPBE), the mean absolute error was 0.41 eV (46% of the mean size) in rev-vdW-DF2, 0.50 (55%) in r²SCAN+rVV10, 0.35 (39%) in optB88-vdW and 0.16 (18%) in RPBE. On average rev-vdW-DF2 put the 7 from the gas 0.56 eV (77%) too low, the 5 splittings on the surface 0.29 eV (31%) too low and the 3 recombinations 0.28 eV (22%) too high. In rev-vdW-DF2, 29 differences between them of over 0.2 eV (0.87 on average) were 58% off, and 86% had the right sign. So rev-vdW-DF2 missed our pass mark (0.2 eV and 25%, with differences under 50% off and 85% right in sign). RPBE met it. Trends between faces are barely tested. No measured case had a halogen, a precursor or a large ligand, or was on Mo or a silicide. In all 26 whole reactions that were checked against tabulated enthalpies (of metal halides, carbonyls and RuO₄), all four methods put the way from the gaseous precursor to the film too far uphill, by a mean 1.6 to 1.9 eV a molecule (47% to 57% of the mean size). Their spread doesn't show this error, and how it's shared among the steps is unknown."], "members": [{"member": "D0₂₃-ZrAl₃(110)", "rev-vdW-DF2": 1.38, "r²SCAN+rVV10": 1.48, "optB88-vdW": 1.37, "RPBE": 1.62}, {"member": "ZrSi₂(021)", "r²SCAN+rVV10": 1.76, "RPBE": 1.94}]}]}